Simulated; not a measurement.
{"formula": "La3Rh4Sn13", "space_group": "Pm-3n", "property": "orbital make-up of the electronic states", "method": {"name": "r²SCAN, with Löwdin's projections of the states", "program": "our DFT code", "known_error": "In our tests on 61 crystals, our DFT code and VASP agreed within 0.05 eV on a centre and 1 point on a share nine times in ten, but another choice of orbitals often changes a share by 10 to 60% of itself, and typically moves a centre by 0.1 eV, or by 0.3 for an early metal's d and 0.7 for a metal's p."}, "notes": ["Our DFT code projects the states on free atoms' orbitals, made orthogonal by Löwdin's method, and our own script averages over energy, so counts and shares are approximate.", "A shell's centre is the mean energy of the middle 80% of its filled states, over all its element's atoms, and its marks are the means around their 10% and 90% points. Its count includes its share of the bonds, so a formally empty shell has one too.", "Energies are from the Fermi level, and states are counted down to −12 eV, or −17 for La 5d, Sn 5s and Sn 5p. A shell may have gaps between its marks, so its centre is a mean and needn't be a level. Weight in a distant band can pull a mark far out, and the centre too.", "Densities of states are of both spins, and are converged to about 5%, except beside narrow peaks and in dips. Those at the Fermi level are averaged over about 0.1 eV, so beside a steep edge they take in its tail.", "The rest of the states lies in shells that aren't named, such as most elements' outer s, or in no orbital, as between the atoms. Most metals' empty p shells aren't projected on, so their neighbours' counts and shares take in part of that weight.", "The d shell of La is wide enough to take in part of the neighbours' states, so its weight in the filled states and at the Fermi level can be too high.", "The f shell of La is empty in the free atom, so its count is mixed in from other states, and its weight in the filled states and at the Fermi level depends much on the projection.", "These states are calculated without spin–orbit coupling, which would split Sn 5p."], "structure": {"cell": {"a": 9.808}, "sites": [["La", "6c", 0.25, 0, 0.5], ["Rh", "8e", 0.25, 0.25, 0.25], ["Sn", "2a", 0, 0, 0], ["Sn", "24k", 0, 0.1536, 0.3052]], "relaxed_in": "r²SCAN", "starting_structure": "a measured one from the Crystallography Open Database"}, "values": {"filled_shells": {"La 5d": {"electrons_per_atom": 2.2, "centre_eV": -2.92, "lower_mark_eV": -7.7, "upper_mark_eV": -0.6}, "La 4f": {"electrons_per_atom": 0.2, "centre_eV": -1.63, "lower_mark_eV": -4.8, "upper_mark_eV": -0.2}, "Rh 4d": {"electrons_per_atom": 8.4, "centre_eV": -2.87, "lower_mark_eV": -4.5, "upper_mark_eV": -1.5}, "Sn 5s": {"electrons_per_atom": 1.5, "centre_eV": -7.31, "lower_mark_eV": -9.7, "upper_mark_eV": -2.7}, "Sn 5p": {"electrons_per_atom": 2.5, "centre_eV": -3.08, "lower_mark_eV": -7.3, "upper_mark_eV": -0.7}}, "states_at_the_fermi_level_per_eV_per_atom": 0.3, "mean_states_per_eV_per_atom_in_ranges_from_the_fermi_level": {"−1.5 to 0 eV": 0.48, "−0.3 to 0 eV": 0.41, "0 to 0.3 eV": 0.29, "0 to 1.5 eV": 0.51}, "shares_at_the_fermi_level_percent": {"Sn 5p": 53, "La 5d": 17, "Rh 4d": 12, "Sn 5s": 9, "La 4f": 4, "the rest": 6}, "states_at_the_fermi_level_per_eV_per_atom_of_its_element": {"La 5d": 0.33, "La 4f": 0.076, "Rh 4d": 0.18, "Sn 5s": 0.039, "Sn 5p": 0.24}}, "ground_state": {"method": "r²SCAN", "program": "our DFT code", "energy_above_hull_meV_per_atom": 0, "magnetic_order": "none"}, "notes_on_the_results": {"notes": ["Within 1.5 eV of the Fermi level the density of states, per eV and atom and averaged over about 0.1 eV, is highest (0.95) at +1.30 eV. Within 1.5 eV of the Fermi level it is lowest (0.23) at +0.15 eV."]}, "run_times": {"this_property": ["Our DFT code, r²SCAN single point with density of states (40 atoms, 4×4×4 k-mesh, 7×7×7 k-mesh for the density of states): 2.1 min on 16 vCPUs (AMD EPYC)."]}}